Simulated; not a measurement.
{"formula": "Co2Ti3Sb(PO4)6", "space_group": "P1", "property": "band gap", "method": {"name": "HSE06, without phonons or spin–orbit coupling, but for the values that name the coupling", "program": "dft", "known_error": "In our tests on 44 magnetic insulators of 3d metals, HSE06 missed the measured gap, mostly an edge of absorption, by 0.7 eV on average, and was usually too wide."}, "notes": ["The least direct gap is taken within one spin.", "HSE06 can hold up moments and open a false gap in a compound that is really a metal, as many with one d electron or a mixed valence are.", "That is with the moments along c, and is only an estimate, since a magnet's band edges may be other states in the two methods.", "Coordinates of k are in the reciprocal axes of the conventional cell.", "The remaining notes are on the crystal's structure and ground state.", "r²SCAN+U can choose the wrong magnetic order, or give one to a crystal that really has none.", "With a U, an order of the d orbitals can distort a crystal far more than it really does."], "caution": "The crystal's structure or ground state is in some doubt; see the notes after the results.", "structure": {"cell": {"a": 8.418, "b": 8.433, "c": 8.46, "alpha": 62.15, "beta": 62.14, "gamma": 62.23}, "sites": [["Co", "1a", 0, 0, 0], ["Co", "1a", 0.4906, 0.5005, 0.5012], ["Ti", "1a", 0.3466, 0.3483, 0.3509], ["Ti", "1a", 0.6453, 0.6472, 0.6414], ["Ti", "1a", 0.8555, 0.8538, 0.856], ["Sb", "1a", 0.157, 0.1559, 0.1474], ["P", "1a", 0.047, 0.749, 0.4529], ["P", "1a", 0.2465, 0.5568, 0.9254], ["P", "1a", 0.4575, 0.049, 0.7431], ["P", "1a", 0.5564, 0.928, 0.2441], ["P", "1a", 0.7441, 0.4556, 0.0452], ["P", "1a", 0.9298, 0.2464, 0.5594], ["O", "1a", 0.0526, 0.9109, 0.2614], ["O", "1a", 0.0877, 0.7511, 0.9327], ["O", "1a", 0.0988, 0.3118, 0.4914], ["O", "1a", 0.1801, 0.4288, 0.9084], ["O", "1a", 0.2382, 0.5915, 0.437], ["O", "1a", 0.2652, 0.0531, 0.9037], ["O", "1a", 0.311, 0.4772, 0.0944], ["O", "1a", 0.4057, 0.598, 0.7342], ["O", "1a", 0.4223, 0.9189, 0.1789], ["O", "1a", 0.4408, 0.2406, 0.5862], ["O", "1a", 0.4847, 0.0965, 0.3074], ["O", "1a", 0.5111, 0.8892, 0.6707], ["O", "1a", 0.5845, 0.4364, 0.2346], ["O", "1a", 0.5923, 0.7357, 0.4034], ["O", "1a", 0.6198, 0.0044, 0.8099], ["O", "1a", 0.6762, 0.512, 0.8814], ["O", "1a", 0.7377, 0.4053, 0.5941], ["O", "1a", 0.7514, 0.9307, 0.0862], ["O", "1a", 0.8082, 0.6185, 0.0052], ["O", "1a", 0.887, 0.6785, 0.5012], ["O", "1a", 0.9059, 0.2643, 0.0493], ["O", "1a", 0.9277, 0.1804, 0.4231], ["O", "1a", 0.9333, 0.0874, 0.7527], ["O", "1a", 0.9995, 0.8119, 0.6186]], "relaxed_in": "r²SCAN+U (U = 2.3 eV on Co and 1.4 eV on Ti)", "starting_structure": "a calculated one from the Alexandria database"}, "values": {"band_gap_eV": 1.57, "gap_type": "between opposite spins", "valence_top_at": "zone-boundary point k = (0, 0, 0.5)", "conduction_bottom_at": "Γ", "least_direct_gap_eV": 1.59, "least_direct_gap_at": "Γ", "band_gap_with_spin_orbit_eV": 1.57, "sizes_of_the_largest_moments_within_atomic_spheres_μB": {"Co": 2.69, "Ti": 0.7}}, "ground_state": {"method": "r²SCAN+U", "program": "dft", "energy_above_hull_meV_per_atom": 58, "band_gap_eV": 0.66, "band_gap_with_spin_orbit_eV": 0.66, "magnetic_order": "ferrimagnetic", "kind_of_order_is_decided_in_this_method": false}, "notes_on_the_results": {"notes": ["The valence top is in the minority spin, and the conduction bottom in the other.", "Spin–orbit coupling doesn't change the gap in r²SCAN+U on this structure, and so is taken not to change HSE06's.", "The remaining notes are on the crystal's structure and ground state.", "The crystal's relaxation began in space group R3 with 36 atoms in the primitive cell, and didn't keep that symmetry.", "The magnetic order is undecided, since the lowest states are too close to rank with confidence."]}, "run_times": {"this_property": ["HSE06 single point with band energies (36 atoms, 3×3×3 k-mesh, bands at 7 k-points, spin-polarised): 2.8 min on 32 vCPUs (AMD EPYC)."]}}